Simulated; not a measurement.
{"formula": "MgScInS4", "space_group": "Imma", "property": "phonon spectrum", "method": {"name": "harmonic phonons by finite displacements in r²SCAN", "program": "The DFT code for the forces and phonopy 4.13 for the interpolation, with our own scripts for the force constants and sums", "known_error": "In our tests of r²SCAN on insulators without moments, the highest optical frequency at Γ, without any longitudinal shift, was typically 1.3% from the measured one (91 crystals) and the entropy at 298 K 1.2% (62), with nine in ten within about 6 and 4%, but one soft polar mode was 30% too low."}, "notes": ["The force constants are from frozen waves at 5 distinct wavevectors, on a superlattice that is at least 15 Å across.", "The LO–TO splitting is from Born charges and ε∞ found by perturbation theory with r²SCAN.", "The optical frequencies at Γ are without the shift of the longitudinal modes.", "The sums over the modes are given whether or not the crystal survives to each temperature, and leave out anharmonicity and thermal expansion.", "An instability between the calculated wavevectors could be missed, as could a weak one to a uniform strain.", "The Debye temperature is that of a Debye spectrum with the same mean frequency, and can lie far from the usual one, which rests on the sound waves.", "The dispersion's lines are in the reciprocal axes of the conventional cell, and run from Γ up to the wave that doubles the primitive cell. A point with * is interpolated, which is least sure for the lowest branches, and can make a real mode imaginary. At ζ = 0 the longitudinal modes have their shift for that direction.", "Wavevectors q are in the reciprocal axes of the conventional cell.", "The remaining notes are on the crystal's structure and ground state.", "The gap in r²SCAN is typically 20 to 30% too narrow, by our tests."], "structure": {"cell": {"a": 7.534, "b": 7.568, "c": 10.73}, "sites": [["Mg", "4c", 0.25, 0.25, 0.25], ["Sc", "4a", 0, 0, 0], ["In", "4e", 0, 0.25, 0.6333], ["S", "8h", 0, 0.0198, 0.2393], ["S", "8i", 0.2349, 0.25, 0.0064]], "relaxed_in": "r²SCAN", "starting_structure": "a calculated one from the Alexandria database"}, "values": {"has_imaginary_modes": false, "highest_frequency_cm-1": 404, "optical_frequencies_at_gamma_cm-1": [83, 88, 95, 101, 101, 103, 103, 104, 104, 145, 147, 171, 173, 189, 199, 204, 232, 236, 241, 244, 248, 251, 251, 252, 262, 266, 277, 278, 281, 289, 297, 305, 318, 327, 331, 332, 339, 369, 378], "highest_longitudinal_frequency_at_gamma_cm-1": 404, "frequencies_at_zone_boundary_cm-1": {"q = (1/2, 0, 1/2)": [57, 58, 70, 71, 88, 89, 96, 98, 115, 128, 134, 165, 167, 175, 178, 186, 187, 188, 204, 211, 233, 233, 241, 243, 246, 250, 253, 256, 258, 270, 272, 276, 298, 306, 314, 319, 328, 330, 345, 357, 375, 399], "q = (0, 1/2, 1/2)": [63, 64, 65, 66, 92, 93, 97, 97, 114, 138, 145, 150, 151, 170, 179, 187, 190, 193, 208, 215, 228, 236, 240, 240, 245, 246, 263, 265, 268, 272, 276, 290, 295, 302, 312, 313, 315, 324, 362, 363, 372, 393], "q = (0, 0, 1)": [69, 75, 82, 86, 89, 93, 102, 104, 121, 142, 143, 148, 160, 164, 170, 171, 199, 207, 210, 221, 226, 226, 235, 238, 244, 245, 254, 258, 259, 271, 288, 294, 306, 308, 315, 316, 321, 332, 353, 358, 360, 377], "q = (1/2, 1/2, 0)": [73, 73, 84, 84, 95, 95, 101, 101, 130, 130, 148, 148, 163, 163, 184, 184, 192, 192, 204, 204, 231, 231, 238, 238, 243, 243, 258, 258, 277, 277, 282, 282, 309, 309, 315, 315, 323, 323, 358, 358, 367, 367]}, "dispersion_cm-1": {"(ζ, 0, 0)": {"ζ = 0": [0, 0, 0, 88, 93, 95, 101, 101, 103, 103, 104, 104, 145, 147, 171, 173, 189, 199, 204, 234, 236, 241, 244, 248, 251, 252, 252, 262, 266, 277, 278, 281, 297, 305, 313, 318, 331, 333, 339, 369, 378, 400], "ζ = 1/2*": [50, 72, 78, 86, 89, 91, 96, 110, 110, 116, 124, 150, 163, 175, 180, 188, 188, 203, 206, 208, 223, 235, 240, 240, 246, 254, 256, 261, 263, 264, 270, 282, 296, 305, 315, 326, 330, 331, 338, 366, 373, 387], "ζ = 1": [69, 75, 82, 86, 89, 93, 102, 104, 121, 142, 143, 148, 160, 164, 170, 171, 199, 207, 210, 221, 226, 226, 235, 238, 244, 245, 254, 258, 259, 271, 288, 294, 306, 308, 315, 316, 321, 332, 353, 358, 360, 377]}, "(0, ζ, 0)": {"ζ = 0": [0, 0, 0, 83, 89, 95, 101, 101, 103, 103, 104, 104, 145, 147, 171, 173, 189, 199, 204, 232, 241, 244, 245, 248, 251, 251, 262, 266, 274, 277, 281, 289, 297, 305, 306, 318, 327, 331, 333, 369, 378, 397], "ζ = 1/2*": [54, 70, 74, 88, 92, 92, 93, 108, 114, 123, 128, 147, 158, 166, 176, 194, 194, 199, 205, 219, 220, 230, 240, 244, 245, 245, 256, 268, 273, 275, 281, 289, 302, 305, 308, 309, 325, 325, 358, 365, 367, 384], "ζ = 1": [69, 75, 82, 86, 89, 93, 102, 104, 121, 142, 143, 148, 160, 164, 170, 171, 199, 207, 210, 221, 226, 226, 235, 238, 244, 245, 254, 258, 259, 271, 288, 294, 306, 308, 315, 316, 321, 332, 353, 358, 360, 377]}, "(0, 0, ζ)": {"ζ = 0": [0, 0, 0, 83, 88, 99, 101, 101, 103, 103, 104, 104, 145, 147, 171, 173, 189, 199, 204, 232, 236, 241, 248, 249, 251, 251, 252, 262, 277, 277, 278, 289, 292, 305, 314, 318, 327, 331, 339, 369, 373, 404], "ζ = 1/2*": [47, 50, 82, 85, 88, 90, 91, 100, 105, 112, 122, 124, 144, 169, 171, 180, 197, 206, 209, 221, 236, 237, 240, 242, 248, 251, 256, 258, 263, 274, 279, 288, 292, 305, 314, 323, 330, 335, 338, 363, 375, 389], "ζ = 1": [69, 75, 82, 86, 89, 93, 102, 104, 121, 142, 143, 148, 160, 164, 170, 171, 199, 207, 210, 221, 226, 226, 235, 238, 244, 245, 254, 258, 259, 271, 288, 294, 306, 308, 315, 316, 321, 332, 353, 358, 360, 377]}}, "density_of_states": {"bin_width_cm-1": 25, "percent_of_modes": [0, 1, 4, 12, 7, 5, 5, 8, 6, 13, 10, 6, 10, 4, 7, 2, 0]}, "mean_frequency_cm-1": 216, "mean_frequency_by_element_cm-1": {"Mg": 227, "Sc": 207, "In": 126, "S": 239}, "debye_temperature_of_the_mean_frequency_K": 415, "widest_gap_cm-1": 0, "zero_point_energy_meV_per_atom": 40.2, "vibrational_free_energy_meV_per_atom": {"50 K": 40, "100 K": 37, "200 K": 23, "298 K": -2, "600 K": -118, "1000 K": -331}, "vibrational_entropy_J_per_K_mol_atoms": {"50 K": 2.3, "100 K": 8.1, "200 K": 19.5, "298 K": 28.1, "600 K": 44.6, "1000 K": 57.1}, "isochoric_heat_capacity_J_per_K_mol_atoms": {"50 K": 4.9, "100 K": 12.4, "200 K": 20.1, "298 K": 22.5, "600 K": 24.3, "1000 K": 24.7}, "isochoric_specific_heat_at_298_K_J_per_g_K": 0.504, "mean_on_site_force_constant_N_per_m": {"Mg": 83, "Sc": 134, "In": 151, "S": 121}, "rms_displacement_along_one_axis_at_298_K_Å": {"Mg": 0.109, "Sc": 0.096, "In": 0.093, "S": 0.094}, "rms_displacement_along_one_axis_at_0_K_Å": {"Mg": 0.061, "Sc": 0.049, "In": 0.039, "S": 0.052}, "rms_displacement_by_axis_at_298_K_Å": {"Mg": {"a": 0.105, "b": 0.11, "c": 0.113}, "Sc": {"a": 0.1, "b": 0.092, "c": 0.097}, "In": {"a": 0.095, "b": 0.091, "c": 0.093}, "S": {"a": 0.095, "b": 0.093, "c": 0.095}}}, "ground_state": {"method": "r²SCAN", "program": "dft", "energy_above_hull_meV_per_atom": 9, "magnetic_order": "none"}, "notes_on_the_results": {"notes": ["The zone's boundary is listed only where a wave doubles the cell. The softest mode there has 39% of its kinetic energy on S, 33% on In and 22% on Sc.", "The spectrum has no gap wider than 6 cm⁻¹."]}, "run_times": {"this_property": ["r²SCAN single point, 19 runs (14 atoms, 4×4×4 k-mesh): 14 to 37 s each on 4 vCPUs (AMD EPYC), summing to 8.2 min.", "r²SCAN single point, 46 runs (28 atoms, 32 k-points): 12 to 32 s each on 16 vCPUs, summing to 13 min.", "r²SCAN DFPT permittivity and Born charges with their ground state (14 atoms, 72 k-points, further k-points of its own for the field's response): 64 s on 16 vCPUs (AMD EPYC).", "phonopy, phonon spectrum and thermal properties from given force constants (14 atoms): 6 s on 4 vCPUs (AMD EPYC).", "phonopy, phonon density of states from given force constants (14 atoms): 3 s on 4 vCPUs (AMD EPYC).", "phonopy, phonon dispersion from given force constants (14 atoms): 2 s on 4 vCPUs (AMD EPYC).", "Together these used 4.4 vCPU-hours."]}}